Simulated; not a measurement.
{"formula": "CaYMo2O8", "space_group": "I-4", "property": "band gap and magnetic moments under pressure", "method": {"name": "r²SCAN+U (U = 2.7 eV on Mo), from cells of slightly less and more volume with the shape and atoms relaxed, at 0 K", "program": "dft", "known_error": "In our tests of r²SCAN on nine mostly stiff crystals without moments, the gap's dE/d ln V was on average 1.0 eV from the measured one and its dE/dP 7 meV per GPa, though a soft crystal's error per GPa can be many times that, and those tests say nothing of a magnet's slopes."}, "notes": ["The remaining notes are on the crystal's structure and ground state.", "The gap in r²SCAN+U may be too narrow, but a U on Mo or W can also open a gap in a crystal that is really a metal.", "r²SCAN+U can choose the wrong magnetic order, or give one to a crystal that really has none.", "A U can give moments to a compound with one d electron that really has none, as it does the metal SrVO₃, and VO₂, whose ions really pair."], "caution": "Some of these results are doubtful; see the notes after them.", "structure": {"cell": {"a": 5.195, "c": 11.231}, "sites": [["Ca", "2a", 0, 0, 0], ["Y", "2c", 0, 0.5, 0.25], ["Mo", "2b", 0, 0, 0.5], ["Mo", "2d", 0, 0.5, 0.75], ["O", "8g", 0.1589, 0.2414, 0.4148], ["O", "8g", 0.1729, 0.7568, 0.8311]], "relaxed_in": "r²SCAN+U (U = 2.7 eV on Mo)", "starting_structure": "a calculated one from the Alexandria database"}, "values": {"gap_slope_with_pressure_meV_per_GPa": -4.3, "gap_slope_with_log_volume_eV": 0.46, "least_direct_gap_slope_with_log_volume_eV": 0.7, "log_moment_slope_with_log_volume": 0.05, "hydrostatic_bulk_modulus_GPa": 108}, "ground_state": {"method": "r²SCAN+U", "program": "dft", "energy_above_hull_meV_per_atom": 28, "band_gap_eV": 1.25, "magnetic_order": "antiferromagnetic"}, "notes_on_the_results": {"notes": ["With 2% less and more volume (steps of 0.02 in ln V), and the shape and atoms relaxed, in the same magnetic order, the pressure changes by +2.26 and −2.06 GPa, which is a bulk modulus of 108 GPa. Each 1% of volume changes a by 0.25% and c by 0.50%.", "The r²SCAN+U gap changes by −10 meV when squeezed and by +9 meV when stretched, so dE/d ln V is 0.46 eV and dE/dP is −4.3 meV per GPa.", "The least direct gap changes by −13 meV when squeezed and by +15 meV when stretched, so its dE/d ln V is 0.70 eV and its dE/dP is −6.5 meV per GPa.", "The integral of the spin density's size, which is 0.09 μB per atom, changes by −0.10% when squeezed and by +0.10% when stretched, so d ln m/d ln V is 0.05.", "A slope of under 1 eV in the volume is within the method's error, so even its sign is unsure."]}, "run_times": {"this_property": ["r²SCAN+U relaxation in a fixed cell, 9 runs (24 atoms, 140 k-points, spin-polarised): from 85 s (2 steps) to 4.8 min (6 steps) on 16 vCPUs (AMD EPYC), summing to 30 min.", "r²SCAN+U single point with band energies, 3 runs (24 atoms, 140 k-points, spin-polarised): from 71 s (bands at 69 k-points) to 83 s (bands at 66 k-points) on 16 vCPUs (AMD EPYC), summing to 3.9 min.", "Together these used 9.0 vCPU-hours."]}}